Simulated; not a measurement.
{"formula": "CaMn2As2", "space_group": "P-3m1", "property": "surface energy and band edges", "of": {"face": "(1 0 -1 1)", "termination": "Mn, with As at 0.69 Å beneath it as cut"}, "method": {"name": "r²SCAN on a slab, with HSE06 for the band edges that are marked so", "program": "dft", "known_error": "Magnets with a gap are untested, and on ten faces of other crystals ionisation energies were on average 0.8 eV too low in r²SCAN and 0.4 eV off in HSE06, and up to 1.7 and 1.1 too low."}, "notes": ["The slab was started in the crystal's magnetic order, and no other was tried at the face.", "The moments are sizes, for each element's outermost atoms, however deep those lie. Each is within a sphere whose radius is about 0.4 of its atom's shortest bond, so a change in that bond at the face changes the value by that alone.", "The slab's atoms weren't shaken in DFT, so any distortion that orders the orbitals at the face may have been missed. In our tests with a U on six faces whose ions have a choice of orbitals, shaking lowered two surface energies, by 12 and 23%.", "The slab is bare and stoichiometric. A learned potential (PET-OMat) chose its cut and starting positions, from which r²SCAN relaxed it, with its middle held. A reconstruction may have been missed.", "The remaining notes are on the crystal's structure and ground state.", "A non-collinear magnetic order, of which none was calculated, may be lower.", "r²SCAN can choose the wrong magnetic order, or give one to a crystal that really has none."], "caution": "The crystal's structure or ground state is in some doubt; see the notes after the results.", "values": {"surface_energy_J_per_m2": 0.62, "ionisation_energy_eV": 3.36, "electron_affinity_eV": 2.97, "ionisation_energy_hse06_eV": 3.63, "electron_affinity_hse06_eV": 2.64, "gap_at_face_eV": 0.39, "tensile_surface_stress_averaged_over_directions_N_per_m": 0.3, "outer_atoms_move_out_from_slab_middle_A": {"Mn": -0.34}, "moment_within_spheres_of_topmost_atoms_μB": {"Mn": 4.07}, "their_moment_within_spheres_in_the_crystal_μB": {"Mn": 4.05}}, "structure": {"cell": {"a": 4.225, "c": 6.968}, "sites": [["Ca", "1a", 0, 0, 0], ["Mn", "2d", "1/3", "2/3", 0.3797], ["As", "2d", "1/3", "2/3", 0.7414]], "relaxed_in": "r²SCAN", "starting_structure": "a calculated one from the Materials Project", "slab": {"atoms": 30, "thickness_A": 19.4, "surface_cell": {"a": 4.22, "b": 8.15, "gamma": 75.0}}}, "ground_state": {"method": "r²SCAN", "program": "dft", "energy_above_hull_meV_per_atom": 0, "magnetic_order": "antiferromagnetic"}, "notes_on_the_results": {"notes": ["The cut breaks 6.0 Ca–As (3.03 Å) and 6.0 Mn–As (2.58 Å) bonds per nm², besides 3.0 Mn–Mn (2.96 Å) contacts, for the two new faces together.", "The remaining notes are on the crystal's structure and ground state.", "Learned potentials relaxed some other structures of this formula and put them higher, and DFT didn't calculate them, so one may still be lower.", "In rougher runs, whose k-points may differ, another magnetic order lies only 0.3 meV per Mn above the one that is given, and has a gap in r²SCAN that is about 0.6 eV wider.", "Without a U, the gap in r²SCAN of a compound with moments on an open d shell can be several times too narrow."]}, "run_times": {"this_property": ["The learned potential PET-OMat, first guess at the structure, which DFT may not use (5 atoms): 14 s on 4 vCPUs (AMD EPYC).", "The learned potential PET-OMat, screening and relaxations of candidate slabs, 2 runs (at most 96 atoms): 53 s (1 face) and 2.9 min (12 faces) on 16 vCPUs (AMD EPYC).", "r²SCAN relaxation in a fixed cell, 4 runs (spin-polarised, cell with vacuum): from 45 s (30 atoms, 18 k-points, 2 steps) to 2.5 min (30 atoms, 12 k-points, 14 steps) on 16 vCPUs (AMD EPYC), summing to 6.8 min.", "r²SCAN single point, 5 runs (spin-polarised, cell with vacuum): from 27 s (30 atoms, 6 k-points) to 97 s (45 atoms, 16 k-points) on 16 vCPUs (AMD EPYC), summing to 4.3 min.", "r²SCAN single point, 3 runs (spin-polarised): from 41 s (20 atoms, 8 k-points, cell with vacuum) to 45 s (5 atoms, 308 k-points) on 4 vCPUs (AMD EPYC), summing to 2.1 min.", "r²SCAN single point with band energies, 2 runs (spin-polarised, cell with vacuum): 2.2 min (30 atoms, 28 k-points, bands at 32 k-points) and 3.6 min (45 atoms, 16 k-points, bands at 20 k-points) on 16 vCPUs (AMD EPYC).", "r²SCAN single point with band energies, 2 runs (5 atoms, bands at 1 k-point, spin-polarised): 10 s (75 k-points) and 15 s (240 k-points) on 4 vCPUs (AMD EPYC).", "HSE06 single point with band energies (5 atoms, 75 k-points, bands at 2 k-points, spin-polarised): 27 s on 16 vCPUs (AMD EPYC).", "HSE06 single point (5 atoms, 75 k-points, spin-polarised): 16 s on 16 vCPUs (AMD EPYC).", "HSE06 single point, 2 runs (spin-polarised, cell with vacuum): 87 s (20 atoms, 8 k-points) and 3.0 min (30 atoms, 6 k-points) on 16 vCPUs (AMD EPYC).", "Together these used 7.1 vCPU-hours.", "These runs were for 2 cuts of its faces together."]}}